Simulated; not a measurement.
{"property": "XPS core-level shifts at a defect", "host": "bulk 2H-WSe₂", "formula": "WSe2", "space_group": "P6_3/mmc", "defect": "Ta on a site of W", "symbol": "Ta_W(-1)", "charge": -1, "series": ["Core-level shifts of the host's atoms around a guest on a site of W in bulk 2H-WSe₂"], "method": "Every value is calculated by DFT, and not measured, in the plane-wave PAW program VASP 6.6.1. The cell has 120 sites, on the measured lattice (Schutte et al., Journal of Solid State Chemistry, 1987, doi:10.1016/0022-4596(87)90057-0), with one mean-value k-point, a cutoff of 320 eV and the PAW files Se_GW, Ta_pv and W_sv. The start is the lowest state of this charge in an earlier search of many sites, shapes and spins, in r²SCAN and HSE06. Its relaxation is in the meta-GGA r²SCAN, as a closed shell. That state's bonds, charges and core levels are used to choose at most three atoms, within 5.5 Å of the defect. On that structure, r²SCAN, the screened hybrid HSE06 and the GGA PBEsol give each one's binding energy as the difference of two total energies (ΔSCF), without and with a whole core hole. Its electron leaves the cell, the valence electrons relax, and the atoms and the other core electrons are held. The hole has no spin, and there is no spin–orbit coupling. Such an energy holds a constant of the PAW file, so only its shift is given, from a reference in the same supercell. Our own code aligns each cell with the perfect one by its far atoms' core levels, and takes out the potential of a charged defect's images, as Kumagai and Oba's point charges (Phys. Rev. B 89, 195205) in the crystal's calculated static permittivity. Bader charges are from critic2, with the smooth valence density summed in the whole density's basins, so they can differ from all-electron ones. The warm-ups start from neutral atoms' density, which in a charged cell draws a harmless warning from VASP's mixer (BRMIX).", "definitions": "A positive shift is to a higher binding energy. It's that between two peaks of one sample, with one Fermi level, in the limit of few defects. A defect that moves the Fermi level also moves all the peaks together, which isn't counted. A charged defect's own potential is counted, with no screening by free carriers or by a nearby defect of the other sign. The initial-state part is from the Kohn–Sham core level in the ground state, and the screening part is the rest, which is negative where the electrons screen the hole better than at the reference. The final state is the one that an SCF with a closed shell reached, and there are no satellites, widths or intensities. Few atoms lie beside a dilute defect, so a shift doesn't show that its peak could be seen. A small v is a vacancy.", "lab_check": "This method missed its lab check, whose mark was a mean miss of 25%. On 36 shifts of a host's atom with one or two known bonds changed, r²SCAN's mean miss was 0.63 eV, or 56% of the measured shifts' mean size (59% in HSE06 and 52% in PBEsol). Of the 34 that were measured at 0.3 eV or more, it gave 33 the right sign and 1 almost no shift, but it gave the smaller shift of Si–H in silicon the wrong sign. All are lines of O, C, Si, Ge or As, so no metal's line was checked, and none was measured at a lone defect in a bulk crystal. They are of the same bond at a surface, at an interface or in a film, where its strain, screening and charge differ. Our shift was too large in 13 of the 14 where our defect was charged (mostly O–H), and too small in 15 of the 22 where it was neutral. On 6 shifts between two forms of a guest, mostly in heavily doped or implanted samples, r²SCAN's mean miss was 2.55 eV (89%), with every sign right. Most of that miss is from two shifts in SiO₂ between forms of opposite charge, which it made about 2.5 times too large.", "known_error": "In our tests in r²SCAN, a cell about twice as large moved 35 shifts at 16 charged defects by a mean 0.02 eV (1.5% of their mean size) and at most 0.08, and 12 shifts at 6 neutral ones by a mean 0.04 eV (6%) and at most 0.15, at a deep defect in silicon. A cutoff of 600 eV with harder PAW files for the light elements moved 20 shifts by a mean 0.01 eV (0.7%). Like atoms' core levels in the perfect cells differ by up to 0.04 eV, and mostly by under 0.01, so a shift of under 0.1 eV means little. Searching 61 defects again, with three times the random moves, found a lower state at 7 of their 183 stable charges (4%).", "notes": ["Ta's own line isn't given, as this defect is the reference for Ta's other forms in this crystal."], "lines": [{"line": "Se 3d", "atom": "Se3", "which": "the Se whose bonds the defect changes most, or one of several such, which is on or near a site of its own, 2.6 Å from the nearest part of the defect", "neighbours_in_r²SCAN": "2 W at 2.53 Å and 1 Ta at 2.56 Å", "Bader_charge_in_r²SCAN_e": -0.63, "against": "the line of Se in the perfect crystal", "shift_eV": {"r²SCAN": -0.61, "HSE06": -0.62, "PBEsol": -0.58}, "agreement_between_methods": "The three methods agree on the sign. They span 0.04 eV, or 7% of their mean size.", "parts_in_r²SCAN_eV": {"initial_state": -0.64, "screening": 0.03}, "alignment_and_images_included_in_r²SCAN_eV": -0.28, "reference_sites_in_r²SCAN": [{"neighbours": "3 W at 2.52 Å", "Bader_charge_e": -0.54}]}, {"line": "W 4f", "atom": "W8", "which": "of the W at and around the defect, the one with the largest initial-state shift, which is on or near a site of its own, 3.3 Å from the nearest part of the defect", "neighbours_in_r²SCAN": "6 Se at 2.52 to 2.53 Å", "Bader_charge_in_r²SCAN_e": 1.05, "against": "the line of W in the perfect crystal", "shift_eV": {"r²SCAN": -0.45, "HSE06": -0.47, "PBEsol": -0.43}, "agreement_between_methods": "The three methods agree on the sign. They span 0.04 eV, or 9% of their mean size.", "parts_in_r²SCAN_eV": {"initial_state": -0.45, "screening": 0.0}, "alignment_and_images_included_in_r²SCAN_eV": -0.26, "reference_sites_in_r²SCAN": [{"neighbours": "6 Se at 2.52 Å", "Bader_charge_e": 1.08}]}], "structure_in_r²SCAN": {"shape": "One Ta lies on a 6-fold site of W, with 6 Se at 2.56 Å and 2 W at 3.30 Å.", "largest_force_eV_per_Å": 0.01, "triplet_above_the_closed_shell_at_this_structure_and_k_point_eV": 1.3, "nearest_and_most_shifted_atoms": {"columns": "atom, x, y and z (Å from the defect's middle), Bader charge (e), and initial-state shift (eV; Se 3d and W 4f) from its own site in the perfect crystal, or for one of the defect's own atoms from its reference", "rows": ["Ta1 0.000 0.000 0.000 +1.51 –", "Se2 -1.667 0.963 1.684 -0.63 -0.63", "Se3 -0.001 -1.925 1.684 -0.63 -0.64", "Se4 -1.668 0.963 -1.684 -0.63 -0.63", "Se5 -0.001 -1.925 -1.684 -0.63 -0.63", "Se6 1.668 0.964 -1.684 -0.63 -0.63", "Se7 1.669 0.964 1.684 -0.63 -0.63", "W8 -1.650 2.854 0.000 +1.05 -0.45", "W9 1.646 -2.856 0.000 +1.05 -0.45", "W10 -3.298 0.001 0.000 +1.05 -0.45", "W11 3.298 0.002 0.000 +1.05 -0.45", "W12 -1.648 -2.857 0.000 +1.05 -0.45", "W13 1.651 2.856 0.000 +1.05 -0.45", "Se14 -3.281 -1.894 1.666 -0.55 -0.35", "Se15 3.281 -1.895 -1.666 -0.56 -0.35", "Se16 3.282 -1.895 1.665 -0.56 -0.35"]}, "primitive_cell_Å": ["3.2820 0.0000 0.0000", "-1.6410 2.8423 0.0000", "0.0000 0.0000 12.9600"], "supercell_matrix": [[0, -4, 0], [1, 0, 1], [-5, -3, 0]], "nearest_image_Å": 13.1}, "run_times": ["r²SCAN relaxation in VASP, with core levels and a triplet's single point (120 atoms): 452 s on 16 vCPUs (Intel Xeon).", "r²SCAN relaxation of the perfect cell in VASP, with core levels (120 atoms): 341 s on 16 vCPUs (AMD EPYC).", "r²SCAN single point in VASP, and its Bader charges in critic2, 2 runs (120 atoms): 173 to 278 s each on 16 vCPUs (AMD EPYC, Intel Xeon).", "r²SCAN single points without a core hole and with each, in VASP, from a semilocal warm-up, 3 runs (120 atoms): 311 to 426 s each on 16 vCPUs (AMD EPYC).", "HSE06 single point without a core hole, in VASP, from a semilocal warm-up, 2 runs (120 atoms): 1,001 to 1,426 s each on 16 vCPUs (AMD EPYC, Intel Xeon).", "HSE06 single point with a core hole, in VASP, from a semilocal warm-up, 4 runs (120 atoms): 751 to 1,068 s each on 16 vCPUs (AMD EPYC, Intel Xeon).", "PBEsol single points without a core hole and with each, in VASP, from a semilocal warm-up, 3 runs (120 atoms): 219 to 359 s each on 16 vCPUs (AMD EPYC, Intel Xeon).", "PBEsol single point without a core hole, in VASP, from a semilocal warm-up (120 atoms): 109 s on 16 vCPUs (AMD EPYC)."]}